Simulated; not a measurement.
{"formula": "Ca2MoN3", "space_group": "C2/c", "property": "relaxed structure and formation energy", "method": {"name": "r²SCAN", "program": "dft", "known_error": "On compounds other than oxides and halides in our tests, it missed measured formation enthalpies by 0.06 eV per atom and volumes by 1.6% on average. Its competing phases and elements may have used any of our builds. Put on one zero, their energies agreed within 0.13 meV per atom in nine of ten, but about one magnetic run in fifty ended in another state."}, "notes": ["A learned potential took the relaxation's first steps, and DFT finished it. No distortion of lower symmetry was looked for, except any that an order of spins or orbitals brings, so the crystal may be unstable against one.", "The hull is built from a list of measured and predicted phases of these elements, in the same method. Most of those were relaxed by a learned potential and then loosely by DFT, which in a few left the potential's cell as it was.", "In our tests the cohesive energies of 22 transition metals missed by 0.4 eV per atom on average, and a compound carries its elements' errors in proportion.", "A label such as Ca1 counts that element's sites, in the structure's order.", "The formation energy is relative to fcc Ca, bcc Mo and N₂ molecules.", "The relaxed crystal is itself among the listed phases, one from the Materials Project."], "caution": "Some of these results are doubtful; see the notes after them.", "values": {"formation_energy_eV_per_atom": -1.064, "energy_above_hull_meV_per_atom": 103, "cohesive_energy_eV_per_atom": 5.09, "band_gap_eV": 0.0, "states_at_fermi_level_per_eV_per_atom": 0.24, "unenhanced_sommerfeld_coefficient_mJ_per_K2_per_mol_of_atoms": 0.56, "density_g_per_cm3": 4.16, "volume_Å3_per_atom": 14.5, "magnetic_order": "none", "dimensions_of_bonding": 3, "is_polar": false, "nearest_neighbours_Å": {"Mo–N": 1.84, "Ca–N": 2.4}, "neighbours": {"Ca1": "7 N at 2.46 to 3.07 Å", "Ca2": "7 N at 2.40 to 2.89 Å", "Mo": "4 N at 1.84 to 2.02 Å and 1 Mo at 2.95 Å [MoN₄, with angles of 94 to 134°]", "N1": "2 Mo at 1.93 Å (179° apart) and 4 Ca (2 at 2.65 and 2 at 2.72 Å)", "N2": "2 Mo at 2.02 Å (94° apart) and 4 Ca (2 at 2.48 and 2 at 2.67 Å)", "N3": "1 Mo at 1.87 Å and 5 Ca (3 at 2.40 to 2.48 and 2 at 2.93 to 3.07 Å)", "N4": "1 Mo at 1.84 Å and 5 Ca at 2.46 to 2.89 Å"}, "shortest_distances_of_other_pairs_Å": {"Ca–Mo": 3.11, "Ca–Ca": 3.38}, "lowest_mixture_of_other_formulas": [{"formula": "Ca3MoN4", "space_group": "Pmn2_1", "share_of_atoms": 0.667, "formation_energy_eV_per_atom": -1.209, "structure_is_from": "OQMD"}, {"formula": "CaMoN2", "space_group": "P6_3/mmc", "share_of_atoms": 0.333, "formation_energy_eV_per_atom": -1.082, "structure_is_by_analogy": true}], "energy_above_that_mixture_meV_per_atom": 103}, "structure": {"cell": {"a": 5.478, "b": 10.682, "c": 11.964, "beta": 96.09}, "sites": [["Ca", "8f", 0.226, 0.2042, 0.3578], ["Ca", "8f", 0.2341, 0.1139, 0.9243], ["Mo", "8f", 0.2183, 0.497, 0.8336], ["N", "4e", 0, 0.0051, 0.25], ["N", "4e", 0, 0.3741, 0.25], ["N", "8f", 0.1752, 0.3307, 0.8757], ["N", "8f", 0.2386, 0.0894, 0.5364]], "relaxed_in": "r²SCAN", "before_relaxation": {"source": "a calculated one from the Materials Project", "space_group": "C2/c", "cell": {"a": 5.486, "b": 10.712, "c": 11.972, "beta": 95.91}, "sites": [["Ca", "8f", 0.2261, 0.2037, 0.3571], ["Ca", "8f", 0.2339, 0.1141, 0.9239], ["Mo", "8f", 0.2187, 0.4975, 0.8339], ["N", "4e", 0, 0.0038, 0.25], ["N", "4e", 0, 0.3744, 0.25], ["N", "8f", 0.1771, 0.3312, 0.8751], ["N", "8f", 0.2382, 0.0895, 0.5363]]}}, "notes_on_the_results": {"notes": ["The states at the Fermi level are averaged over about 0.1 eV. Its bands overlap so little that this average may be what gives it most of them, so they and the Sommerfeld coefficient are only rough.", "Through its 7 N, Ca1 shares faces with 2 Ca, edges with 7 Ca and 3 Mo, and corners with 5 Ca and 3 Mo. Through its 7 N, Ca2 shares a face with 1 Ca, edges with 8 Ca and 4 Mo, and corners with 7 Ca and 1 Mo. Through its 4 N, Mo shares edges with 7 Ca, and corners with 4 Ca and 2 Mo (Mo–N–Mo 94 to 179°).", "Another structure of this formula, one built by analogy with a form of Ca₂CrN₃, in space group P-1, lies 35 meV per atom below the crystal. That structure has a formation energy of −1.099 eV per atom and 15.1 Å³ per atom, and is listed with 12 atoms in its primitive cell. On its own mesh of k-points, that structure's gap is 1.2 eV in r²SCAN.", "No lower state came from starting with parallel or opposed spins.", "It has no gap, as the valence and conduction bands overlap, by at least 0.08 eV."]}, "run_times": {"relaxation_and_ground_state": ["The learned potential PET-MAD, first guess at the structure, which DFT may not use (24 atoms): 13 s on 4 vCPUs (Intel Xeon).", "r²SCAN single point (24 atoms, 30 k-points, spin-polarised): 45 s on 4 vCPUs (AMD EPYC).", "r²SCAN single point, 10 runs: from 12 s (24 atoms, 120 k-points, light settings) to 46 s (48 atoms, 60 k-points, spin-polarised, light settings) on 16 vCPUs (AMD EPYC), summing to 4.4 min.", "r²SCAN relaxation (24 atoms, 147 k-points, 6 steps): 32 s on 16 vCPUs (AMD EPYC).", "r²SCAN single point with band energies, 3 runs (24 atoms, 147 k-points): from 17 s (bands at 62 k-points) to 31 s (bands at 186 k-points) on 16 vCPUs (AMD EPYC), summing to 67 s.", "Together these used 1.7 vCPU-hours."]}}